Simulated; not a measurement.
{"formula": "MgNi4O8", "space_group": "R-3m", "property": "magnetic ground state among collinear orders", "method": {"name": "r²SCAN+U (U = 2.4 eV on Ni)", "program": "dft", "known_error": "On oxides and halides with a U in our tests, it told rightly whether a magnet has a net moment or is an antiferromagnet in 158 of 184, missed measured ordered moments by 0.3 μB on average, and gave an order to 10 of 11 that really have none. Its competing phases and elements may have used one too. Put on one zero, their energies agreed within 0.13 meV per atom in nine of ten, but about one magnetic run in fifty ended in another state."}, "notes": ["The moments are spins alone, and a site's is that within a sphere whose radius is about 0.4 of its atom's shortest bond.", "A label such as Ni1 counts that element's sites, in the structure's order.", "In our tests on oxides of divalent Mn or Ni, the gap in r²SCAN with a U was mostly too narrow, by up to 1.8 eV."], "caution": "Some of these results are doubtful; see the notes after them.", "values": {"magnetic_order": "antiferromagnetic", "kind_of_order_is_decided_in_this_method": true, "net_moment_μB_per_formula_unit": 0.0, "site_moments_μB": {"Ni1": [1.71, -1.71], "O2": [0.05, -0.05]}, "list_of_orders": [{"order": "the ground state's order (spins opposed in none of the Ni1–Ni1 pairs at 5.66 Å and all at 5.82 Å)", "energy_meV_per_magnetic_atom": -4.3}, {"order": "spins opposed in 2/3 of the Ni1–Ni1 pairs at 5.66 Å and 2/3 at 5.82 Å", "energy_meV_per_magnetic_atom": -3.3}, {"order": "spins opposed in 2/3 of the Ni1–Ni1 pairs at 5.66 Å and 1/3 at 5.82 Å", "energy_meV_per_magnetic_atom": -1.8}, {"order": "parallel spins", "energy_meV_per_magnetic_atom": 0}]}, "structure": {"cell": {"a": 5.657, "c": 14.46}, "sites": [["Mg", "3a", 0, 0, 0], ["Ni", "3b", 0, 0, 0.5], ["Ni", "9e", 0.5, 0, 0], ["O", "6c", 0, 0, 0.2679], ["O", "18h", 0.1535, 0.8465, 0.5972]], "relaxed_in": "r²SCAN+U (U = 2.4 eV on Ni)", "starting_structure": "a calculated one from the Materials Project"}, "ground_state": {"method": "r²SCAN+U", "program": "dft", "energy_above_hull_meV_per_atom": 57}, "notes_on_the_results": {"notes": ["By their coarse meshes of k-points, the list's energies can be several meV off.", "Spins are parallel out to 5.66 Å, and opposed in all of the Ni1–Ni1 pairs at 5.82 Å and in all at 8.12 Å. The spins form alternating (001) layers, 4.8 Å apart.", "This is the lowest state found from five collinear starts. The list's distances and energies, per magnetic atom, are from rougher runs with fewer k-points, on the structure relaxed from parallel spins. With the full k-points, and relaxed only where that promised a gain, this state lies 4.3 meV per magnetic atom below parallel spins. Relaxing this order promised next to no gain, so its structure is the one to which the parallel start relaxed. The list leaves out the state without moments, which lies at +2289. The atoms that count as magnetic here are 1/4 of the Ni."]}}